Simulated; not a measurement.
{"formula": "Rb3PmTb2Te6", "space_group": "C2/m", "property": "band gap", "method": {"name": "HSE06, without phonons or spin–orbit coupling, but for the values that name the coupling", "program": "our DFT code", "known_error": "In our tests on six semiconductors with 4f electrons in the core, HSE06's gap was narrower than the measured one, mostly an edge of absorption, by 0.35 eV on average and by up to 0.6."}, "notes": ["HSE06's band edges were sought on its k-mesh, at points where the ground state's bands lie at or near their edges, and where its own levels pointed to a narrower gap. So a place that symmetry doesn't fix is usually taken from those bands, and is only rough.", "Real 4f levels can lie within the gap, and absorb light below it.", "Coordinates of k are in the reciprocal axes of the conventional cell.", "The remaining notes are on the crystal's structure and ground state.", "Pm and Tb are calculated as trivalent, with their 4f electrons held in the core, so those moments and levels are left out. Their PAW files are pslibrary's, regenerated with an added f projector that was set by agreement with VASP.", "The ground state's values with spin–orbit coupling are our DFT code's without it, plus the changes that VASP finds in r²SCAN, since our DFT code can't add it with our PAW files that hold 4f electrons in the core."], "caution": "The crystal's structure or ground state is in some doubt; see the notes after the results.", "structure": {"cell": {"a": 7.833, "b": 13.567, "c": 8.835, "beta": 107.19}, "sites": [["Rb", "2a", 0, 0, 0], ["Rb", "4g", 0, 0.3351, 0], ["Pm", "2d", 0, 0.5, 0.5], ["Tb", "4h", 0, 0.1669, 0.5], ["Te", "4i", 0.2293, 0, 0.7034], ["Te", "8j", 0.2373, 0.3308, 0.7042]], "relaxed_in": "r²SCAN+rVV10", "starting_structure": "a calculated one from the Alexandria database"}, "values": {"band_gap_eV": 1.92, "gap_type": "indirect", "valence_top_at": "Γ", "conduction_bottom_at": "zone-boundary point k = (0, 1, 0)", "least_direct_gap_eV": 2.54, "least_direct_gap_at": "near k = (0, 0.89, 0)", "band_gap_with_spin_orbit_eV": 1.62, "least_direct_gap_with_spin_orbit_eV": 2.43}, "ground_state": {"method": "r²SCAN+rVV10", "program": "our DFT code", "energy_above_hull_meV_per_atom": 1, "band_gap_eV": 1.55, "band_gap_with_spin_orbit_eV": 1.25, "magnetic_order_without_4f_moments": "none"}, "notes_on_the_results": {"notes": ["The gap with spin–orbit coupling is HSE06's, less the 0.30 eV that the coupling takes from the gap in VASP's r²SCAN on this structure. That is only an estimate, and may be too wide, since VASP's band edges weren't searched for. The least direct gap with it is estimated in the same way. The coupling can't be added in our DFT code, since our PAW files with 4f electrons in the core are only scalar-relativistic.", "The remaining notes are on the crystal's structure and ground state.", "The ground state's band edges weren't searched for again with spin–orbit coupling, so its gap with that may be too wide."]}, "run_times": {"this_property": ["Our DFT code, HSE06 single point with band energies (12 atoms, 3×3×3 k-mesh, bands at 9 k-points): 5.0 min on 16 vCPUs (Intel Xeon)."]}}